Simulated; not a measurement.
{"formula": "CdGeN2", "space_group": "Pna2_1", "property": "point defect", "of": {"defect": "interstitial N"}, "method": {"name": "HSE06 supercell at one k-point, with the atoms held where r²SCAN left them after a search in PBEsol, and corrected for its size", "program": "VASP 6.6.1, with our DFT code for the band gap and the permittivities, and pydefect 0.10.1 for the correction", "known_error": "This sort of defect wasn't checked systematically, but donors' levels deeper than 0.1 eV were 0.3 eV from measured ones on average, and anion vacancies' 0.5 eV."}, "notes": ["Charges from +3 to −3 were calculated, in a supercell of 64 atoms whose images lie 10.4 Å apart. There, at one mean-value k-point, away from Γ, VASP relaxed 25 defect structures with PBEsol, and then, with r²SCAN, the best at each charge that the defect held. A relaxation stops, often at its first step in the second functional, once it is predicted to gain under 4 meV more in the first or 8 meV in the second, and that gain is counted. One that runs out of steps may have up to 50 meV left. The size correction (after Kumagai and Oba) uses a static permittivity of 10.8 to 11.9 by axis.", "The search stops at a charge of +3, though the defect has more electrons to lose. So a level may be missing where the Fermi level is low.", "Each charge's spin was chosen at a k-point that splits degenerate levels, and in PBEsol unless another came close there, so a higher one may be the true one. Only its likeliest places were calculated, so a lower one may have been missed. Only the nearest neighbours are listed, so longer bonds may be left out.", "The remaining notes are on the crystal's structure and ground state.", "The gap in r²SCAN is typically 20 to 30% too narrow, by our tests."], "caution": "Some of these results are doubtful; see the notes after them.", "values": {"host_band_gap_eV": 2.27, "stable_charges": [3, 2, 1, 0], "further_charges_may_be_stable": true, "transition_levels": [{"charges": "+3/+2", "above_valence_band_eV": 0.5, "below_conduction_band_eV": 1.77}, {"charges": "+2/+1", "above_valence_band_eV": 0.98, "below_conduction_band_eV": 1.29}, {"charges": "+1/0", "above_valence_band_eV": 1.77, "below_conduction_band_eV": 0.49}]}, "structure": {"cell": {"a": 5.613, "b": 6.891, "c": 5.425}, "sites": [["Cd", "4a", 0.0789, 0.1236, 0], ["Ge", "4a", 0.0662, 0.6254, 0.0033], ["N", "4a", 0.0475, 0.5928, 0.3435], ["N", "4a", 0.1143, 0.1576, 0.4151]], "relaxed_in": "r²SCAN", "starting_structure": "a calculated one from the Materials Project"}, "ground_state": {"method": "r²SCAN", "program": "our DFT code", "energy_above_hull_meV_per_atom": 0, "magnetic_order": "none"}, "notes_on_the_results": {"notes": ["VASP then ran HSE06 on four of the defect's structures and on the perfect cell, with the atoms held. Those are the states that were stable in r²SCAN or might become so, and the hybrid hasn't tested any other charge. The valence-band top is the perfect cell's highest level, moved by r²SCAN's step from its k-point to the true top, and the gap of 2.3 eV is HSE06's by our DFT code.", "As the Fermi level rises through the gap, the defect's charge goes from +3 to +2, then +1, then 0. (+3/+2) lies 0.50 eV above the valence-band top and 1.77 eV below the conduction-band bottom. (+2/+1) lies 0.98 eV above the valence-band top and 1.29 eV below the conduction-band bottom. (+1/0) lies 1.77 eV above the valence-band top and 0.49 eV below the conduction-band bottom. No negative state was found to be stable in the gap.", "Counting from the valence-band top, the study from r²SCAN's energies, in the same gap, has (+3/+2) at 0.35 eV; (+2/+1) at 1.06 eV; (+1/0) at 1.78 eV.", "At a charge of 0, with one unpaired electron and 83% of the atoms' spin on two N, it has 1 N at 1.37 Å. At a charge of +1, with two unpaired electrons and 78% of the atoms' spin on two N, it has 1 N at 1.29 Å. At a charge of +2, with one unpaired electron and 60% of the atoms' spin on one N, it has 1 N at 1.20 Å. At a charge of +3, it has 2 N at 1.32 to 1.37 Å, and one N atom has moved 0.8 Å towards it.", "At a charge of +3, HSE06 leaves a force of 1.7 eV/Å, net of any in the perfect cell, on an atom, so that state might gain up to some tenths of an eV by relaxing.", "In r²SCAN another spin lay about as low at a charge of +1. The hybrid wasn't run with that spin, so such a charge may be more stable than it seems here."]}, "run_times": {"this_property": ["Our DFT code, r²SCAN single point (16 atoms, 48 k-points): 8 s on 4 vCPUs (Intel Xeon 6975P-C).", "Our DFT code, HSE06 single point with band energies (16 atoms, 90 k-points, bands at 1 k-point): 1.9 min on 16 vCPUs (AMD EPYC).", "Our DFT code, r²SCAN single point with band energies (16 atoms, 108 k-points, bands at 4 k-points): 14 s on 4 vCPUs (AMD EPYC 9R45).", "Our DFT code, r²SCAN DFPT Γ-point phonons, permittivity and Born charges with their ground state (16 atoms, 120 k-points, further k-points of its own for the field's response): 9 s on one H100 GPU.", "pydefect, finite-size charge corrections, 33 runs: 2 to 4 s each on 4 vCPUs (AMD EPYC), summing to 83 s.", "Its runs, timed or not, include those on the perfect crystal, and the semilocal search for the defect's structures."]}}